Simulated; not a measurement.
{"property": "adsorption energy", "adsorbate": "N2H4", "adsorbate_name": "hydrazine", "adsorbate_formula": "H4N2", "surface": "bare β-Ga₂O₃(010)", "series": ["Adsorption of N2H4 on bare oxides, changing the oxide", "Adsorption of N2H4 on β-Ga₂O₃(010), changing how the surface is ended"], "definition": "The energy of the slab with one adsorbate, less those of the relaxed clean slab and the free adsorbate, so that a negative one means binding. It has no zero-point, thermal or spin–orbit term.", "method": "Plane-wave PAW DFT, with a dipole correction and Gaussian smearing of 0.01 eV, extrapolated to none. r²SCAN+rVV10 relaxed the slabs at a cutoff of 570 eV with the Γ point. rev-vdW-DF2, RPBE-D3, HSE06-D3 and ωB97M-V are self-consistent single points on those structures, at 510 eV (570 for ωB97M-V). D3 is the dftd3 library's, with zero damping for RPBE and Becke–Johnson damping for HSE06. The free adsorbate is in a box, at Γ. The DFT code's cutoffs are the middle of a smooth edge, and its single points have its search for lower electronic states. The slab's runs have no spin, and that with the adsorbate was tested for a magnetic state.", "slab": "The slab was cut from the bulk crystal, with 6 planes, of which the lowest 2 are held. Its back is bare and relaxed. Its cell has 48 Ga and 72 O, and one adsorbate on one side, which is 0.73 per nm².", "search": "The learned potential PET-MAD with D3 proposed poses from 80 starts and 48 further moves. DFT took a few steps in 6 trials, and went on to relax 1. The search was for the whole molecule, and didn't look for its reactions, whose products may lie much lower. Starts were put in contact, so a barrier may lie between the gas and a structure here.", "known_errors": "Against 25 measured energies of small molecules on bare MgO, TiO₂ and ZnO, r²SCAN+rVV10 passed our check. It missed them by 0.12 eV on average (20% of their mean), always binding too strongly, and changes between like cases by 0.08 eV (23%). The other methods' errors in the energies were 9% in rev-vdW-DF2, 17% in RPBE-D3, 24% in HSE06-D3 and 19% in ωB97M-V. In 76 adsorptions of molecules on silicon and, less often, its oxide and nitride, mostly weak ones, the mean differences from our values corrected to CCSD(T) were 8% (0.05 eV) for r²SCAN+rVV10, 10% for rev-vdW-DF2, 12% for ωB97M-V, 15% for RPBE-D3 and 17% for HSE06-D3. In 70 random cases, two searches that were at least as thorough as this one differed by over 0.05 eV in five (by up to 1.2 eV, or about 50%), and in a sixth only one of them found a minimum with the molecule whole. So a lower structure is missed in a few per cent or more. In 25 cases, 1.3 to 2 times the area moved the energy by 0.02 eV on average (1%), and 0.19 at most. In 27 cases on nine crystalline faces, a slab half as thick again moved it by 0.01 eV on average (1%) and 0.08 at most, but on rutile TiO₂(110) the thickness moved it by up to 0.3 eV (12%).", "notes": ["The energies here count from a higher, metastable form."], "adsorption_energy_eV": {"r²SCAN+rVV10": -3.26, "rev-vdW-DF2": -2.94, "RPBE-D3": -2.7, "HSE06-D3": -3.14, "ωB97M-V": -3.21}, "agreement": "The 5 functionals agree on the sign. They span 0.56 eV, or 17% of r²SCAN+rVV10's value.", "log10_of_the_desorption_rate_per_s": {"about": "Only an estimate, which takes the binding energy for the barrier. Its prefactor of 1e15 per second is assumed, and could be off by two or three powers of ten. Each 0.1 eV of error in the energy is about another, and r²SCAN+rVV10 mostly binds too strongly, so the true rate is probably higher, and may lie outside the range. A reaction may come first.", "150 °C": {"r²SCAN+rVV10": -24, "range_over_the_functionals": [-24, -17]}, "300 °C": {"r²SCAN+rVV10": -14, "range_over_the_functionals": [-14, -9]}}, "in_r²SCAN+rVV10": {"geometry": {"about": "A bond here is a distance within 0.4 Å of the sum of two covalent radii, or 0.3 Å with H.", "binding": "2 of its N are each bonded to 1 Ga of the surface. It donates 2 hydrogen bonds.", "bonds_to_the_surface": {"adsorbate N (which had bonds to 2 H and 1 N) to surface Ga (which had bonds to 3 O)": {"ang": [2.08, 2.08], "bond_index_ICOBI": [0.43, 0.43]}}, "hydrogen_bonds_ang": [{"adsorbate N–H···O": 2.01}, {"adsorbate N–H···O": 2.01}], "height_of_its_lowest_N_over_the_outermost_O_ang": 1.35, "its_most_changed_bonds_free_and_adsorbed_ang": {"N–H": [[1.011, 1.035], [1.015, 1.035], [1.011, 1.017], [1.015, 1.016]], "N–N": [[1.434, 1.45]]}, "largest_move_in_the_slab_but_for_H_ang": {"Ga": 0.32}, "shortest_distance_to_its_periodic_images_ang": 9.41}, "parts_of_the_energy_eV": {"straining_the_slab": 0.46, "straining_the_adsorbate": 0.05, "joining_the_two_in_those_shapes": -3.77}, "rVV10's_term_within_the_whole_eV": -0.24, "bader_charges_e": {"net_on_the_adsorbate's_atoms": 0.22, "at_its_closest_bonds_before_and_after": {"adsorbate N (which had bonds to 2 H and 1 N)": [-0.69, -0.8], "surface Ga (which had bonds to 3 O)": [1.85, 1.89]}}, "dipole_of_the_free_adsorbate_debye": 1.91, "shift_of_the_vacuum_level_on_adsorption_eV": -1.18, "vibrations": {"about": "Harmonic and unscaled. The slab is fixed but for atoms bonded to the adsorbate (unless 6.5 or more times as heavy as their partner), so some modes are partly the slab's. The zero-point change is with all of it fixed. The adsorbed list has only modes with over 12% of their kinetic energy on the adsorbate. Modes against the surface are rough, and those under 100 cm⁻¹ aren't listed.", "free_per_cm": [3555, 3549, 3451, 3439, 1686, 1671, 1332, 1302, 1119, 990, 799, 427], "adsorbed_per_cm": [3499, 3487, 3196, 3191, 1623, 1616, 1328, 1319, 1171, 1167, 988, 772, 680, 427, 411, 301, 257, 249, 187, 183, 156], "change_of_zero_point_energy_on_adsorption_eV": 0.14}, "structure": {"about": "In Å, from the slab's nearest atom, with z along the outward normal.", "cell_ang": [[11.595, 0.0, 0.0], [-2.913, 11.854, 0.0], [0.0, 0.0, 25.0]], "adsorbate": ["N -0.77 2.32 1.41", "N 0.68 2.27 1.40", "H -1.07 3.29 1.17", "H -1.14 2.05 2.31", "H 0.97 1.31 1.17", "H 1.05 2.54 2.31"], "nearest_atoms_of_the_slab": ["O 0.00 0.00 0.00", "O -0.09 4.60 0.00", "Ga -1.48 1.09 -0.11", "Ga 1.39 3.50 -0.11", "O 2.62 0.44 0.08", "O -2.71 4.16 0.08", "Ga 1.52 0.41 -1.46", "Ga -1.61 4.19 -1.46", "O 1.28 2.33 -1.54", "O -1.38 2.26 -1.54", "O 2.99 4.18 0.09", "O -3.08 0.41 0.09", "Ga -0.10 -1.81 -0.38", "Ga 0.01 6.41 -0.38", "Ga 4.27 0.82 -0.34", "Ga -4.36 3.77 -0.34"]}}, "orbital_levels_from_the_vacuum_eV": {"about": "A thin slab's edges differ from a thick crystal's, and may be those of either face. An empty level within 1.2 eV of the vacuum is left out.", "r²SCAN+rVV10": {"clean_slab_over_the_whole_zone": {"highest_filled": -6.41, "lowest_empty": -4.49}, "free_adsorbate": {"highest_filled": -6.03}, "with_the_adsorbate_on_the_mesh": {"highest_filled": -5.24, "lowest_empty": -3.28, "shares_of_those_on_the_adsorbate": [0.0, 0.01]}}, "HSE06": {"clean_slab_over_the_whole_zone": {"highest_filled": -7.19, "lowest_empty": -4.08}, "free_adsorbate": {"highest_filled": -6.9}, "with_the_adsorbate_on_the_mesh": {"highest_filled": -6.02, "lowest_empty": -2.88, "shares_of_those_on_the_adsorbate": [0.0, 0.02]}}}, "runs_below": "They are those on the slab with its adsorbate, and any that ran out of memory. The references' had like inputs, and are left out with their warnings. The first steps were stopped after six on purpose, which the DFT code can call a failure.", "run_times": ["search for poses with the learned potential PET-MAD-S 1.6.0 and D3 (126 atoms): 933 s on 16 vCPUs (Intel Xeon).", "r²SCAN+rVV10 first steps from several poses in the DFT code, 2 runs (126 atoms): 207 to 275 s each on 8 vCPUs (AMD EPYC, Intel Xeon).", "r²SCAN+rVV10 relaxation (126 atoms): 84 s on 8 vCPUs (AMD EPYC).", "r²SCAN+rVV10 forces at displaced structures, for vibrations, in the DFT code (126 atoms): 1,235 s on 8 vCPUs (AMD EPYC).", "r²SCAN+rVV10 single point (126 atoms): 280 s on 8 vCPUs (Intel Xeon).", "rev-vdW-DF2 and RPBE single points (126 atoms): 75 s on 8 vCPUs (Intel Xeon).", "HSE06 single point (126 atoms): 554 s on 8 vCPUs (Intel Xeon).", "ωB97M-V single point (126 atoms): 1,138 s on 8 vCPUs (AMD EPYC)."]}